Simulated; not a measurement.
{"formula": "GaMo4Te4Se4", "space_group": "F-43m", "property": "Bader charges", "method": {"name": "r²SCAN, with Bader's analysis of the density", "program": "our DFT code", "known_error": "In our tests on over 100 crystals, our DFT code's and VASP's mean charges of an element differed by 0.01 e in the median, and by about 0.3 e at most, in perchlorates, where our DFT code's match a calculation with all the electrons."}, "notes": ["A Bader charge is not an oxidation state: in a salt it's usually smaller, and in an alloy it also counts how the atoms share the space.", "Our own script averages the atoms' charges, and gives any maximum of the density on a bond between two like atoms of a non-metal or metalloid to those atoms.", "The values leave out spin–orbit coupling.", "The remaining notes are on the crystal's structure and ground state.", "The ground state's two gaps alone don't show whether spin–orbit coupling has inverted the bands.", "r²SCAN can choose the wrong magnetic order, or give one to a crystal that really has none."], "caution": "The crystal's structure or ground state is in some doubt; see the notes after the results.", "values": {"mean_charges_e": {"Ga": 0.63, "Mo": 0.92, "Te": -0.49, "Se": -0.59}, "mean_basin_volumes_Å3": {"Ga": 17.1, "Mo": 15.0, "Te": 31.1, "Se": 26.9}}, "structure": {"cell": {"a": 10.74}, "sites": [["Ga", "4a", 0, 0, 0], ["Mo", "16e", 0.405, 0.405, 0.405], ["Te", "16e", 0.1372, 0.1372, 0.1372], ["Se", "16e", 0.6304, 0.6304, 0.6304]], "relaxed_in": "r²SCAN", "starting_structure": "a calculated one from the Materials Project"}, "ground_state": {"method": "r²SCAN", "program": "our DFT code", "energy_above_hull_meV_per_atom": 0, "magnetic_order": "ferromagnetic", "kind_of_order_is_decided_in_this_method": false}, "notes_on_the_results": {"notes": ["The remaining notes are on the crystal's structure and ground state.", "The magnetic order is undecided, since the lowest states are too close to rank with confidence.", "A distortion to a lower symmetry strains the crystal by up to 0.9% and shifts atoms by up to 0.05 Å, which is averaged out in the structure that is given.", "In r²SCAN, a gap as narrow as this crystal's is often half the real one, or less."]}, "run_times": {"this_property": ["Our DFT code, r²SCAN single point with Bader charges (13 atoms, 5×5×5 k-mesh, spin-polarised): 46 s on 16 vCPUs (AMD EPYC)."]}}